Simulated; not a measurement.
{"formula": "Sr2Ag3Zn4In", "space_group": "P-4m2", "property": "optical response and colour of a metal", "method": {"name": "r²SCAN", "program": "dft", "known_error": "In our tests on 21 metals, its reflectance near 633 nm missed the measured one by 4 percentage points in the median, but by 19 to 28 in copper, TiN and AuAl₂, and in an earlier test by 38 in VN."}, "notes": ["The spectrum is that of independent particles, without local fields or spin–orbit coupling. The free electrons' damping isn't calculated, but taken as 0.1 eV. The transitions between bands are smeared by 0.1 eV, and their lifetimes, which would smooth peaks and dips, are left out.", "A reflectance is a flat surface's at normal incidence, and the colour is that of its mirror reflection in daylight. They and ε are means over polarisations. The film is free-standing and has that mean ε, and the sunlight is AM1.5G. The sphere is far smaller than the wavelength, and a value for a range is a mean over photon energy. The dip is the lowest clear local minimum from 390 to 750 nm, and its place is only rough.", "r²SCAN puts the filled d bands of Ag too high, so any transitions from them begin too low, in a true metal by some tenths of an eV.", "The lowest plasmon is taken as the first energy at which ε₁ rises through zero with an ε₂ under 2, or under 5 if that zero is sharp. The strongest peak of energy loss can lie far higher. Over 8 eV ε₁ often grazes zero, so the plasmon can be many eV wide, and another zero could have counted. Its energy hasn't been tested against measurement."], "structure": {"cell": {"a": 4.46, "c": 11.15}, "sites": [["Sr", "2g", 0, 0.5, 0.2548], ["Ag", "1a", 0, 0, 0], ["Ag", "2g", 0, 0.5, 0.6264], ["Zn", "1c", 0.5, 0.5, 0.5], ["Zn", "1d", 0, 0, 0.5], ["Zn", "2g", 0, 0.5, 0.86], ["In", "1b", 0.5, 0.5, 0]], "relaxed_in": "r²SCAN", "starting_structure": "a calculated one from the Alexandria database"}, "values": {"unscreened_plasma_energy_of_free_electrons_eV": 5.12, "least_unscreened_plasma_energy_over_polarisations_eV": 4.15, "polarisation_of_plasmon_and_onset": "across c", "lowest_plasmon_eV": 9.88, "interband_onset_eV": null, "reflectance_percent": {"450 nm": 68, "550 nm": 78, "633 nm": 79, "650 nm": 78}, "permittivity_at_633_nm": {"ε1": -19, "ε2": 13}, "dip_in_reflectance": {"wavelength_nm": 740, "reflectance_percent": 75}, "interband_ε2": {"0.5 eV": 87, "0.75 eV": 49, "1 eV": 34, "1.25 eV": 31, "1.5 eV": 22, "2 eV": 11, "3 eV": 4.3, "5 eV": 3.7}, "plasmonic_quality_−ε1/ε2_at_633_nm": 1.5, "colour_CIELAB": {"L*": 90, "a*": -2, "b*": 7, "C*": 7}, "sunlight_absorbed_by_an_opaque_piece_percent": 24, "daylight_through_a_10_nm_film_percent": 35, "width_of_hyperbolic_range_eV": 0.0, "absorption_of_a_small_sphere_in_water_um2_per_um3": {"400 to 700 nm": 26, "700 to 1350 nm": 3.5}, "mean_interband_ε2_from_800_to_2500_nm": 40}, "ground_state": {"method": "r²SCAN", "program": "dft", "energy_above_hull_meV_per_atom": 54, "magnetic_order": "none"}, "notes_on_the_results": {"notes": ["The free electrons' plasma energy is 5.12 eV (5.5 across c and 4.2 along c). The plasmon is given for light polarised across c, where the crystal conducts best. With the transitions between bands, the lowest plasmon lies at 9.88 eV, where that polarisation's ε₁ rises through zero and ε₂, with the free electrons' part, is 1.0. By axis, the lowest plasmons are: none under 8 eV across c and 3.66 eV along c.", "Up to 8 eV, the mean ε₂ of the transitions between bands has a local peak of 4.9 at 4.0 eV. For light polarised across c, the ε₂ of the transitions between bands is already over 1 at 0.3 eV, the lowest energy that is looked at, so no onset is given. A clear window, in which it stays under 1 just above the plasmon, is looked for only where the plasmon lies under 5 eV.", "At 633 nm, depending on the polarisation, it reflects 77% across c and 81% along c, a contrast of 4 points.", "The absorption of a small sphere of it in water has no strong, clear peak between 0.5 and 5 eV, but rises to 97 μm² per μm³ by 5 eV. The sphere's plasmon needs ε₁ near −3.5 and a small ε₂.", "From 3.67 eV to 3.87 eV, ε₁ is negative for one polarisation and positive for another. But to count as hyperbolic it has to be larger in size than ε₂ in both, and no such range is 0.05 eV wide. Within that stretch it comes nearest at 3.76 eV, where ε is −2.5 + 3.8i across c and 0.95 + 5.3i along c."]}, "run_times": {"this_property": ["r²SCAN single point with independent-particle optics (10 atoms, 256 k-points, 128-point k-mesh for the optics, 147 bands, k·p interpolation between the k-points): 2.5 min on 4 vCPUs (Intel Xeon)."]}}